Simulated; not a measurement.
{"formula": "Gd6NiTe2", "space_group": "P-62m", "property": "electric field gradients and quadrupole couplings", "method": {"name": "r²SCAN+rVV10", "program": "our DFT code", "known_error": "In our tests on 74 crystals, none a known magnet or with a U, 83 quadrupole couplings lay typically 10% from the measured ones, but small ones can be far off, and in four salts with nearly degenerate d orbitals Fe's Mössbauer splittings were mostly 1.6 to 3 times too large."}, "notes": ["The gradients are for atoms at rest. Vzz is the tensor's principal value of largest size. A coupling is the size of eQVzz/h, for the isotope's tabulated quadrupole moment Q (Stone, IAEA, INDC(NDS)-0833, 2021). A site's number counts its element's sites in the structure's order.", "Spin–orbit coupling is left out, which can move the gradients at and beside Gd and Te. In our tests it moved some heavy elements' by next to nothing, and Bi's in Bi₂Se₃ by over half.", "The gradient at Ni is less sure than the known error says. In our repeats of gradients over 0.3 × 10²¹ V/m² that passed our other checks, our DFT code's and VASP's sizes differed by over a quarter at 17 of 48 sites of Ni and 12 of 44 of Ir, against 4% of all others.", "The gradient at Gd1 and Gd2 is less sure than the known error says: in our tests on three metals, Gd's was 0.4 to 1.6 times the measured one.", "The gradients are those of the magnetic state, whose order, uneven filling of the orbitals or slight distortion can give a site a gradient or an asymmetry that the structure's symmetry forbids. Where it makes a site's atoms differ, the largest is given. An NQR line leaves out the hyperfine field of that order, which would split it."], "caution": "Some of these results are doubtful; see the notes after them.", "structure": {"cell": {"a": 8.378, "c": 3.992}, "sites": [["Gd", "3f", 0.4085, 0, 0], ["Gd", "3g", 0.7637, 0, 0.5], ["Ni", "1a", 0, 0, 0], ["Te", "2d", "1/3", "2/3", 0.5]], "relaxed_in": "r²SCAN+rVV10", "starting_structure": "a calculated one from the Open Quantum Materials Database"}, "values": {"sites": {"Gd1": {"Vzz_1e21_V_per_m2": -6.52, "asymmetry": 0.41, "Vzz_axis": "at right angles to c (towards a neighbouring Ni)", "isotope": "155Gd", "quadrupole_coupling_size_MHz": 200, "highest_NQR_line_MHz": 103}, "Gd2": {"Vzz_1e21_V_per_m2": -9.94, "asymmetry": 0.34, "Vzz_axis": "along c", "isotope": "155Gd", "quadrupole_coupling_size_MHz": 305, "highest_NQR_line_MHz": 155}, "Ni": {"Vzz_1e21_V_per_m2": 6.6, "asymmetry": 0.0, "isotope": "61Ni", "quadrupole_coupling_size_MHz": 25.8, "highest_NQR_line_MHz": 12.9}, "Te": {"Vzz_1e21_V_per_m2": -8.45, "asymmetry": 0.0}}}, "ground_state": {"method": "r²SCAN+rVV10", "program": "our DFT code", "energy_above_hull_meV_per_atom": 0, "magnetic_order": "ferromagnetic"}, "notes_on_the_results": {"notes": ["At Ni and Te, a coarser mesh of k-points may change the gradient by up to a quarter, or by 0.04 × 10²¹ V/m² where it is small.", "The remaining notes are on the crystal's structure and ground state.", "r²SCAN+rVV10 can choose the wrong magnetic order in a metal."]}, "run_times": {"this_property": ["Our DFT code, r²SCAN+rVV10 single point with electric field gradients, 2 runs (9 atoms, spin-polarised): 96 s (1,024 k-points) and 2.6 min (2,100 k-points) on 16 vCPUs (AMD EPYC)."]}}